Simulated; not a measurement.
{"formula": "K5CoPoO2", "space_group": "P4/mmm", "property": "refractive index and optical absorption", "method": {"name": "r²SCAN+rVV10 by independent particles, moved to HSE06's gap, without excitons, local fields, phonons or spin–orbit coupling", "program": "dft", "known_error": "We have no test on magnets, and in our tests on 54 other crystals with direct gaps over 1.2 eV, it missed the refractive index measured below the gap by 3% on average."}, "notes": ["The onsets share the error of HSE06's gap. In our tests on 44 magnetic insulators of 3d metals, HSE06 missed the measured gap, mostly an edge of absorption, by 0.7 eV on average, and was usually too wide.", "The remaining notes are on the crystal's structure and ground state.", "Nearly all the compounds of Po from which the hull is built are copies of like elements' compounds, so a missing competing phase is likelier than usual.", "Without a U, the gap in r²SCAN+rVV10 of a compound with moments on an open d shell can be several times too narrow.", "r²SCAN+rVV10 can choose the wrong magnetic order, or give one to a crystal that really has none."], "caution": "Some of these results are doubtful; see the notes after them.", "values": {"refractive_index_at_long_wavelengths": 1.88, "electronic_permittivity": 3.54, "refractive_index_at_589_nm": 2.09, "refractive_index_at_589_nm_by_polarisation": {"across c": 2.18, "along c": 1.91}, "birefringence_at_long_wavelengths": 0.064, "birefringence_at_589_nm": 0.276, "abbe_number": null, "onset_of_direct_absorption_at_1_per_μm_eV": 2.17, "onset_above_band_gap_eV": 0.0, "onset_of_direct_absorption_at_10_per_μm_eV": 2.52, "direct_absorption_at_589_nm_per_μm": 0, "efficiency_of_an_ideal_solar_cell_0.5_μm_thick_by_direct_absorption_percent": 16.2}, "structure": {"cell": {"a": 5.404, "c": 8.866}, "sites": [["K", "1a", 0, 0, 0], ["K", "4i", 0, 0.5, 0.2773], ["Co", "1b", 0, 0, 0.5], ["Po", "1c", 0.5, 0.5, 0], ["O", "2g", 0, 0, 0.3043]], "relaxed_in": "r²SCAN+rVV10", "starting_structure": "a guess, made by putting other elements into another crystal's structure, with its cell estimated from like compounds, by learned potentials and a fit to DFT's volumes"}, "ground_state": {"method": "r²SCAN+rVV10", "program": "dft", "energy_above_hull_meV_per_atom": 0, "magnetic_order": "antiferromagnetic"}, "notes_on_the_results": {"notes": ["Every transition is moved up by 1.48 eV, which makes the least direct gap 2.17 eV, as in HSE06. That is also its band gap.", "The transition across r²SCAN+rVV10's least direct gap is weak: its Kane energy 2|p|²/m is 0.16 eV, as a mean over polarisations (0.24 across c and 0.00 along c). That is summed over the 2 transitions within about 0.03 eV of the lowest. The first transition at that point whose mean Kane energy is 1 eV or more lies 2.12 eV higher.", "Some polarisation reaches 1 per μm at 2.17 eV, but from 3.00 to 3.57 eV none does, and only at 3.65 eV do they all. By axis, it is first reached at 2.17 eV across c and 3.65 eV along c. In between, the strongest absorption falls back to 0.03 per μm, at 3.37 eV.", "Up to 9 eV, the mean ε₂, smoothed by 0.1 eV, has peaks of 1.3 at 2.5 eV, 2.5 at 4.2 eV, 5.8 at 6.4 eV and 4.6 at 7.6 eV.", "The mean index doesn't rise from 656 nm to 486, where it is 2.00 and 1.90, so it has no Abbe number.", "Sunlight (AM1.5G) offers 11.2 mA/cm² above the band gap of 2.17 eV, of which a film 500 nm thick on a mirror, with no reflection at its front, absorbs 9.4. With only the radiative loss of a perfect absorber with that gap, a film's efficiency would be 16.2%. That is as uncertain as the absorption near the edge.", "The shift exceeds the gap that it corrects, so the strength of the absorption near the edge is uncertain. Where that absorption is strong, the index is uncertain too, even at long wavelengths. In a magnet one shift for all transitions is crude, and those within an ion's own shell, which colour many such crystals, are missing. If p, d or f levels of Po form a band edge, spin–orbit coupling mixes them, which can brighten a weak or forbidden transition, though not one that parity forbids, and can shrink the spread between polarisations.", "A weaker band lies below the main absorption, and the onset at 1 per μm may be either's."]}, "run_times": {"this_property": ["HSE06 single point with band energies (18 atoms, 3×3×3 k-mesh, bands at 5 k-points, spin-polarised): 79 s on 16 vCPUs (Intel Xeon).", "r²SCAN+rVV10 single point with independent-particle optics, 2 runs (18 atoms, 96 k-points, spin-polarised): 64 s (1 k-point for the optics, 39 empty bands) and 15 min (102 empty bands, k·p interpolation between the k-points) on 16 vCPUs (Intel Xeon).", "Together these used 4.7 vCPU-hours."]}}